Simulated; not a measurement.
{"formula": "Pt6ZnSn", "space_group": "P4/mmm", "property": "Mössbauer parameters", "of": {"nucleus": "119Sn"}, "method": {"name": "r²SCAN", "program": "dft", "known_error": "In our tests its isomer shifts missed 27 measured ones by 0.12 mm/s on average, and its splittings were typically a quarter off, and too large for tin(II)."}, "notes": ["The parameters are for atoms at rest. Velocities are for the γ ray of 23.87 keV. The splitting has the sign of eQVzz, for the excited level's tabulated quadrupole moment Q of −132 mb (Stone, IAEA, INDC(NDS)-0833, 2021).", "The isomer shift is against CaSnO₃ or SnO₂, from the density at the nucleus by a straight line that is fitted to the measured shifts of 27 sites. How well it ranks similar crystals hasn't been tested.", "Spin–orbit coupling is left out, which can move the gradients at and beside Pt and Sn. In our tests it moved some heavy elements' by next to nothing, and Bi's in Bi₂Se₃ by over half."], "structure": {"cell": {"a": 3.961, "c": 7.92}, "sites": [["Pt", "1a", 0, 0, 0], ["Pt", "1b", 0, 0, 0.5], ["Pt", "4i", 0, 0.5, 0.2405], ["Zn", "1c", 0.5, 0.5, 0], ["Sn", "1d", 0.5, 0.5, 0.5]], "relaxed_in": "r²SCAN", "starting_structure": "a calculated one from the Alexandria database"}, "values": {"sites": {"Sn": {"isomer_shift_mm_per_s": 1.5, "quadrupole_splitting_mm_per_s": -0.15, "Vzz_1e21_V_per_m2": 1.81, "asymmetry": 0, "Vzz_axis": "along c"}}}, "ground_state": {"method": "r²SCAN", "program": "dft", "energy_above_hull_meV_per_atom": 3, "magnetic_order": "none"}, "notes_on_the_results": {"notes": ["By Löwdin's projections, Sn's valence shell holds 1.49 s and 2.62 p electrons, of which the p orbital along the axis of Vzz holds 0.88 electrons, and the two across it 0.87 each on average. These counts move charge from anions to cations, so they compare only between sites with like neighbours, and to about 0.03 electron. In our tests an imbalance of under 0.2 electron followed the gradient poorly. In a few test crystals an s electron was worth about +3.6 mm/s of shift, and a p electron −0.4."]}, "run_times": {"this_property": ["r²SCAN single point with electric field gradients (8 atoms, 3,150 k-points): 14 s on 16 vCPUs (AMD EPYC).", "r²SCAN single point with electric field gradients (8 atoms, 1,536 k-points): 35 s on 4 vCPUs (AMD EPYC).", "r²SCAN single point (8 atoms, 810 k-points): 24 s on 4 vCPUs (AMD EPYC).", "Together these used 7.7 vCPU-minutes."]}}